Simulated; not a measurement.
{"formula": "Li8Nb2O9", "space_group": "P-1", "property": "point defect", "of": {"defect": "Co on Li's site", "site": ["Li", "2i", 0.2856, 0.6274, 0.0498]}, "method": {"name": "HSE06 supercell at one k-point, with the atoms held where r²SCAN left them after a search in PBEsol, and corrected for its size", "program": "VASP 6.6.1, with our DFT code for the band gap and the permittivities, and pydefect 0.10.1 for the correction", "known_error": "Twelve levels of V to Ni in five semiconductors, none an oxide or halide, lay 0.2 eV too near the valence band on average and up to 0.75."}, "notes": ["Charges from +4 to 0 were calculated, in a supercell of 152 atoms whose images lie 8.8 Å apart. There, at one mean-value k-point, away from Γ, VASP relaxed 28 defect structures with PBEsol, and then, with r²SCAN, the best at each charge that the defect held. A relaxation stops, often at its first step in the second functional, once it is predicted to gain under 4 meV more in the first or 8 meV in the second, and that gain is counted. One that runs out of steps may have up to 50 meV left. The size correction (after Kumagai and Oba) uses a static permittivity of 18 to 21 by axis. Of three sites it is on the one that is lowest at a charge of +2, by 0.77 and 1.02 eV in PBEsol. Its other charges were started only there, and on another site its levels may differ. Of the 16 sites that Li has, only three were calculated.", "VASP then ran HSE06 on five of the defect's structures and on the perfect cell, with the atoms held. Those are the states that were stable in r²SCAN or might become so, with any other spin that lay lowest in PBEsol but that neither of the two could hold, and the hybrid hasn't tested any other charge. The valence-band top is the perfect cell's highest level, moved by r²SCAN's step from its k-point to the true top, and the gap of 4.9 eV is HSE06's by our DFT code.", "Only the nearest neighbours are listed, so longer bonds may be left out.", "In such a compound of Nb, HSE06's gap may be too wide as well as too narrow, and the levels' depths err with it.", "The remaining notes are on the crystal's structure and ground state.", "In a wide-gap oxide of Ti, V, Nb, Ta, Mo or W, the gap in r²SCAN is typically 0 to 15% below the measured edge of absorption, by our tests."], "structure": {"cell": {"a": 5.845, "b": 8.763, "c": 15.144, "alpha": 87.15, "beta": 79.16, "gamma": 70.65}, "sites": [["Li", "2i", 0.0216, 0.1257, 0.0429], ["Li", "2i", 0.0672, 0.6216, 0.462], ["Li", "2i", 0.0913, 0.8776, 0.7368], ["Li", "2i", 0.0957, 0.4083, 0.1429], ["Li", "2i", 0.1705, 0.6239, 0.2383], ["Li", "2i", 0.1751, 0.8702, 0.5372], ["Li", "2i", 0.2056, 0.3732, 0.9605], ["Li", "2i", 0.2445, 0.909, 0.3459], ["Li", "2i", 0.2856, 0.6274, 0.0498], ["Li", "2i", 0.2897, 0.3758, 0.7625], ["Li", "2i", 0.3297, 0.1289, 0.4456], ["Li", "2i", 0.3684, 0.8394, 0.1599], ["Li", "2i", 0.416, 0.3789, 0.5235], ["Li", "2i", 0.4395, 0.8771, 0.9781], ["Li", "2i", 0.4496, 0.1246, 0.261], ["Li", "2i", 0.4741, 0.6589, 0.6483], ["Nb", "2i", 0.0065, 0.3735, 0.3498], ["Nb", "2i", 0.1413, 0.1245, 0.8565], ["Nb", "2i", 0.2426, 0.1274, 0.6385], ["Nb", "2i", 0.3924, 0.6237, 0.8553], ["O", "2i", 0.0229, 0.3555, 0.8567], ["O", "2i", 0.0367, 0.1369, 0.5546], ["O", "2i", 0.0422, 0.8739, 0.2523], ["O", "2i", 0.1005, 0.6342, 0.9404], ["O", "2i", 0.1034, 0.3764, 0.6574], ["O", "2i", 0.1302, 0.1431, 0.3436], ["O", "2i", 0.1462, 0.8877, 0.0629], ["O", "2i", 0.193, 0.6235, 0.7494], ["O", "2i", 0.2053, 0.3842, 0.4365], ["O", "2i", 0.2638, 0.8731, 0.8429], ["O", "2i", 0.2775, 0.6142, 0.5593], ["O", "2i", 0.3094, 0.3725, 0.2471], ["O", "2i", 0.3401, 0.113, 0.9437], ["O", "2i", 0.359, 0.8961, 0.643], ["O", "2i", 0.4217, 0.364, 0.0563], ["O", "2i", 0.4238, 0.1251, 0.7506], ["O", "2i", 0.4747, 0.8575, 0.441], ["O", "2i", 0.4882, 0.6059, 0.1558]], "relaxed_in": "r²SCAN", "starting_structure": "a calculated one from the Materials Project"}, "values": {"host_band_gap_eV": 4.94, "stable_charges": [3, 2, 1, 0], "further_charges_may_be_stable": true, "transition_levels": [{"charges": "+3/+2", "above_valence_band_eV": 0.78, "below_conduction_band_eV": 4.16}, {"charges": "+2/+1", "above_valence_band_eV": 1.85, "below_conduction_band_eV": 3.09}, {"charges": "+1/0", "above_valence_band_eV": 4.01, "below_conduction_band_eV": 0.93}]}, "ground_state": {"method": "r²SCAN", "program": "our DFT code", "energy_above_hull_meV_per_atom": 0, "magnetic_order": "none"}, "notes_on_the_results": {"notes": ["As the Fermi level rises through the gap, the defect's charge goes from +3 to +2, then +1, then 0. (+3/+2) lies 0.78 eV above the valence-band top and 4.16 eV below the conduction-band bottom. (+2/+1) lies 1.85 eV above the valence-band top and 3.09 eV below the conduction-band bottom. (+1/0) lies 4.01 eV above the valence-band top and 0.93 eV below the conduction-band bottom. No negative state was found to be stable in the gap.", "Counting from the valence-band top, the study from r²SCAN's energies, in the same gap, has (+4/+3) at 0.48 eV; (+3/+2) at 1.26 eV; (+2/+1) at 2.45 eV; (+1/0) at 3.56 eV.", "At a charge of +2, it has 6 O at 1.94 to 1.98 Å, where Li had 6 O at 2.04 to 2.18 Å. At a charge of +1, with three unpaired electrons and 90% of the atoms' spin on one Co, it has 6 O at 2.03 to 2.18 Å, where Li had 6 O at 2.04 to 2.18 Å. At a charge of +3, with one unpaired electron and 86% of the atoms' spin on one Co, it has 6 O at 1.85 to 1.96 Å, where Li had 6 O at 2.04 to 2.18 Å. At a charge of 0, with two unpaired electrons and 84% of the atoms' spin on one Co, it has 6 O at 2.11 to 2.25 Å, where Li had 6 O at 2.04 to 2.18 Å.", "At a charge of +4 at least one starting structure didn't settle, or rearranged the whole cell, and is left out. Where Co has a partly filled d or f shell, its levels are less sure, since its structures and spins come from semilocal functionals, and a hybrid too can misplace such a shell. No run was made at a negative charge, since the search stops where PBEsol shows no level of the defect's own for more electrons, so such a state isn't ruled out."]}, "run_times": {"this_property": ["Our DFT code, r²SCAN single point (76 atoms, 16 k-points): 25 s on 4 vCPUs (Intel Xeon 6975P-C).", "Our DFT code, HSE06 single point with band energies (76 atoms, 12 k-points, bands at 3 k-points): 5.0 min on 32 vCPUs (Intel Xeon).", "Our DFT code, r²SCAN single point with band energies (76 atoms, 30 k-points, bands at 4 k-points): 11 s on 16 vCPUs (AMD EPYC).", "Our DFT code, r²SCAN DFPT Γ-point phonons, permittivity and Born charges with their ground state (76 atoms, 16 k-points, further k-points of its own for the field's response): 13 s on one H100 GPU.", "pydefect, finite-size charge corrections, 30 runs: 2 to 5 s each on 4 vCPUs, summing to 96 s.", "Its runs, timed or not, include those on the perfect crystal, and the semilocal search for the defect's structures."]}}